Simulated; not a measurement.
{"formula": "C7H8ClCuN3O2", "space_group": "P-1", "property": "electric field gradients and quadrupole couplings", "method": {"name": "r²SCAN+rVV10", "program": "dft", "known_error": "In our tests on 74 crystals, none a known magnet or with a U, 83 quadrupole couplings lay typically 10% from the measured ones, but small ones can be far off, and in four salts with nearly degenerate d orbitals Fe's Mössbauer splittings were mostly 1.6 to 3 times too large."}, "notes": ["The gradients are for atoms at rest. Vzz is the tensor's principal value of largest size. A coupling is the size of eQVzz/h, for the isotope's tabulated quadrupole moment Q (Stone, IAEA, INDC(NDS)-0833, 2021). A site's number counts its element's sites in the structure's order.", "The gradients are those of the magnetic state, whose order, uneven filling of the orbitals or slight distortion can give a site a gradient or an asymmetry that the structure's symmetry forbids. Where it makes a site's atoms differ, the largest is given. An NQR line leaves out the hyperfine field of that order, which would split it.", "Our tests had no ²H, and no ¹⁴N in a molecule. Where water or a CH₃, NH₃ or NH₄ group turns, a measured coupling is an average, and can be far smaller.", "The remaining notes are on the crystal's structure and ground state.", "r²SCAN binds monovalent Cu in oxides too weakly against divalent Cu and the metal, by about 0.1 eV for each Cu atom in our test against measurement. So it makes Cu₂O unstable against CuO and Cu, though the real one is stable. r²SCAN binds monovalent Cu in halides too weakly against divalent Cu and the metal, by 0.3 to 0.5 eV for each Cu atom in our tests against measurement. So it makes the real CuCl, CuBr and CuI unstable, and halides with less Cu too stable.", "Without a U, the gap in r²SCAN+rVV10 of a compound with moments on an open d shell can be several times too narrow.", "r²SCAN+rVV10 can choose the wrong magnetic order, or give one to a crystal that really has none."], "caution": "Some of these results are doubtful; see the notes after them.", "structure": {"cell": {"a": 6.737, "b": 8.184, "c": 8.834, "alpha": 68.25, "beta": 73.52, "gamma": 71.2}, "sites": [["Cu", "2i", 0.2231, 0.4542, 0.0801], ["C", "2i", 0.1375, 0.224, 0.4584], ["C", "2i", 0.2259, 0.1103, 0.3417], ["C", "2i", 0.2422, 0.846, 0.8387], ["C", "2i", 0.2561, 0.9962, 0.8675], ["C", "2i", 0.2811, 0.7663, 0.0937], ["C", "2i", 0.2829, 0.3435, 0.437], ["C", "2i", 0.2958, 0.6426, 0.2573], ["O", "2i", 0.2487, 0.1954, 0.1834], ["O", "2i", 0.2738, 0.9432, 0.3958], ["N", "2i", 0.2582, 0.7046, 0.9805], ["N", "2i", 0.2798, 0.9436, 0.0279], ["N", "2i", 0.2759, 0.4844, 0.2787], ["H", "2i", -0.0186, 0.3098, 0.432], ["H", "2i", 0.1147, 0.1338, 0.5848], ["H", "2i", 0.223, 0.8323, 0.7271], ["H", "2i", 0.2536, 0.1335, 0.7896], ["H", "2i", 0.2334, 0.4037, 0.538], ["H", "2i", 0.2833, 0.0294, 0.0888], ["H", "2i", 0.3186, 0.6849, 0.353], ["H", "2i", 0.4476, 0.2624, 0.441], ["Cl", "2i", 0.2001, 0.4407, 0.8319]], "relaxed_in": "r²SCAN+rVV10", "starting_structure": "a measured one from the Crystallography Open Database"}, "values": {"sites": {"Cu": {"Vzz_1e21_V_per_m2": -9.12, "asymmetry": 0.13, "Vzz_axis": "at 82° to its shortest bond (to O)", "isotope": "63Cu", "quadrupole_coupling_size_MHz": 48.5, "highest_NQR_line_MHz": 24.3}, "C1": {"Vzz_1e21_V_per_m2": -0.9, "asymmetry": 0.66}, "C2": {"Vzz_1e21_V_per_m2": 3.81, "asymmetry": 0.56}, "C3": {"Vzz_1e21_V_per_m2": -2.27, "asymmetry": 0.26}, "C4": {"Vzz_1e21_V_per_m2": -2.64, "asymmetry": 0.09}, "C5": {"Vzz_1e21_V_per_m2": -1.23, "asymmetry": 0.65}, "C6": {"Vzz_1e21_V_per_m2": 2.72, "asymmetry": 0.42}, "C7": {"Vzz_1e21_V_per_m2": 3.69, "asymmetry": 0.4}, "O1": {"Vzz_1e21_V_per_m2": 10.7, "asymmetry": 0.49, "isotope": "17O", "quadrupole_coupling_size_MHz": 6.6, "highest_NQR_line_MHz": 1.9}, "O2": {"Vzz_1e21_V_per_m2": -14.3, "asymmetry": 0.19, "isotope": "17O", "quadrupole_coupling_size_MHz": 8.86, "highest_NQR_line_MHz": 2.64}, "N1": {"Vzz_1e21_V_per_m2": -4.34, "asymmetry": 0.45, "isotope": "14N", "quadrupole_coupling_size_MHz": 2.15, "highest_NQR_line_MHz": 1.85}, "N2": {"Vzz_1e21_V_per_m2": 2.96, "asymmetry": 1.0, "isotope": "14N", "quadrupole_coupling_size_MHz": 1.46, "highest_NQR_line_MHz": 1.46}, "N3": {"Vzz_1e21_V_per_m2": -4.77, "asymmetry": 0.2, "isotope": "14N", "quadrupole_coupling_size_MHz": 2.36, "highest_NQR_line_MHz": 1.88}, "H1": {"Vzz_1e21_V_per_m2": 2.71, "asymmetry": 0.02, "isotope": "2H", "quadrupole_coupling_size_MHz": 0.187, "highest_NQR_line_MHz": 0.141}, "H2": {"Vzz_1e21_V_per_m2": 2.85, "asymmetry": 0.03, "isotope": "2H", "quadrupole_coupling_size_MHz": 0.197, "highest_NQR_line_MHz": 0.149}, "H3": {"Vzz_1e21_V_per_m2": 2.86, "asymmetry": 0.07, "isotope": "2H", "quadrupole_coupling_size_MHz": 0.197, "highest_NQR_line_MHz": 0.151}, "H4": {"Vzz_1e21_V_per_m2": 2.92, "asymmetry": 0.09, "isotope": "2H", "quadrupole_coupling_size_MHz": 0.201, "highest_NQR_line_MHz": 0.156}, "H5": {"Vzz_1e21_V_per_m2": 2.59, "asymmetry": 0.08, "isotope": "2H", "quadrupole_coupling_size_MHz": 0.179, "highest_NQR_line_MHz": 0.138}, "H6": {"Vzz_1e21_V_per_m2": 2.47, "asymmetry": 0.14, "isotope": "2H", "quadrupole_coupling_size_MHz": 0.171, "highest_NQR_line_MHz": 0.134}, "H7": {"Vzz_1e21_V_per_m2": 2.65, "asymmetry": 0.04, "isotope": "2H", "quadrupole_coupling_size_MHz": 0.183, "highest_NQR_line_MHz": 0.139}, "H8": {"Vzz_1e21_V_per_m2": 2.57, "asymmetry": 0.04, "isotope": "2H", "quadrupole_coupling_size_MHz": 0.178, "highest_NQR_line_MHz": 0.135}, "Cl": {"Vzz_1e21_V_per_m2": 9.86, "asymmetry": 0.75, "isotope": "35Cl", "quadrupole_coupling_size_MHz": 19.5, "highest_NQR_line_MHz": 10.6}}}, "ground_state": {"method": "r²SCAN+rVV10", "program": "dft", "energy_above_hull_meV_per_atom": 210, "magnetic_order": "antiferromagnetic"}, "notes_on_the_results": {"notes": ["By Löwdin's projections, Cu's d orbitals hold 9.34 electrons, and dxy + dx²−y² − (dxz + dyz)/2 − dz² is −0.54, with z along the axis of Vzz. These counts move charge from anions to cations, so they compare only between sites with like neighbours, and to about 0.03 electron. A positive imbalance makes Vzz more positive, but uneven p orbitals, which aren't counted, often outweigh it.", "Where the asymmetry is near 1, Vzz's sign and axis say little."]}, "run_times": {"this_property": ["r²SCAN+rVV10 single point with electric field gradients (88 atoms, 60 k-points, spin-polarised): 4.4 min on 16 vCPUs (AMD EPYC).", "r²SCAN+rVV10 single point (88 atoms, 60 k-points, spin-polarised): 5.0 min on 16 vCPUs (AMD EPYC).", "Together these used 2.5 vCPU-hours."]}}